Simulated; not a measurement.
{"fragment": "SiHF2", "formula": "SiHF2", "face": "Rh(111)", "about": "Part of a network of reactions for the thermal atomic layer deposition of Rh on itself. The slab was cut from the crystal at rev-vdW-DF2's lattice (a = 3.811 Å), and is 6.6 Å thick, with its lowest 50% of atoms held. In rev-vdW-DF2's tests of this slab with Cl, CO and an adatom, a finer k-mesh than the energies' moved an energy of adsorption by up to 0.01 eV (0.6%), a wider cell (where the site was the same) by 0.04 eV (2.1%), and more held layers by 0.06 eV (3.0%), where the percentages are of those energies' mean size. The clean slab has no moment in rev-vdW-DF2, but r²SCAN+rVV10 has a magnetic state that is 3 meV an atom lower, which isn't used.", "method": "Plane-wave PAW DFT. rev-vdW-DF2 made the structures and vibrations, from starts that learned potentials proposed, and r²SCAN+rVV10, optB88-vdW and RPBE are single points on those structures. optB88-vdW is close kin to rev-vdW-DF2, so their agreement shows little, and RPBE has no dispersion, so it binds large fragments too weakly. A star marks what is adsorbed. Each fragment is alone in its cell on a clean face, where a film that grows is crowded and rough. Energies are electronic, with no zero-point energy unless they say so. The slab is Rh64, with its lowest 32 atoms held, in a cell of 1.01 nm² by 22.5 Å, with a dipole correction. Its k-mesh is 2×2 shifted for structures and 3×3 shifted for energies, which are extrapolated from a Gaussian smearing of 0.2 eV. Each energy had a search for lower electronic states. rev-vdW-DF2's also tested for a magnet, and the other methods have spin only where it found one. Free molecules and solids were relaxed in rev-vdW-DF2 too, in cells and meshes of their own, and each method has one cutoff for them and the slab. Atoms count as bonded within 1.22 times the sum of their covalent radii plus 0.1 Å, and hollows of different stacking aren't told apart. Wavenumbers are with the slab held still, so by the reduced mass the stretch of a bond to one of its atoms is too low, by up to about half where that atom is much the lighter.", "search": "The learned potential PET-MAD relaxed 112 starts, which were made by docking it at random sites. It then tried 64 changes to the lowest. Another learned potential relaxed 144 more starts. DFT relaxed 5 of the proposed structures.", "known_errors": ["Against 9 binding energies of H, O and small molecules on Ru, Rh and Ir, derived from measurements, the mean absolute error was 0.33 eV (29% of the mean size) in rev-vdW-DF2, 0.49 (43%) in r²SCAN+rVV10, 0.33 (29%) in optB88-vdW and 0.29 (25%) in RPBE. In rev-vdW-DF2, all of them were too strong. RPBE's error is mostly that of NH₃ and two alkanes, which it binds too weakly or not at all. In rev-vdW-DF2, 7 differences between them of over 0.2 eV (0.61 on average) were 25% off, and 100% had the right sign. So rev-vdW-DF2 missed our pass mark (0.2 eV and 25%, with differences under 50% off and 85% right in sign). Trends between faces are barely tested. No measured case had a halogen, a precursor or a large ligand, or was on Mo or a compound.", "A random 75 early fragments were searched again, about three times as hard and from another seed. In rev-vdW-DF2 that found a state over 0.1 eV lower (3% of a mean formation energy) in 6 of them, by at most 0.8 eV. The larger ones among them had had about 50 to 65 starts on PET-MAD, where later ones have 112."], "first_starts_that_became_something_else_on_PET-MAD": {"SiF2* + H*": 105}, "formation_energy_eV": {"reaction": "2 HF(g) + SiH4(g) → SiHF2* + 2.5 H2(g)", "rev-vdW-DF2": -3.56, "r²SCAN+rVV10": -3.91, "optB88-vdW": -3.69, "RPBE": -2.78, "range": "1.13 eV, 32% of their mean size (0.35 eV without RPBE)", "signs": "agree"}, "in_rev-vdW-DF2": {"bonded": "Si to 1 Rh", "bonds_to_the_slab_Å": {"Si2–Rh(s)": [2.3]}, "own_bonds_Å": {"F1–Si2": 1.62, "Si2–H3": 1.49, "Si2–F4": 1.63}, "bader_charge_e": 0.25, "bader_charges_e": {"F1": -0.86, "Si2": 2.59, "H3": -0.62, "F4": -0.86}, "work_function_eV": {"clean": 5.43, "with_it": 5.78}, "d_band_centre_of_the_bonded_atoms_when_clean_eV": -1.77, "largest_move_of_a_slab_atom_Å": 0.07, "wavenumbers_cm-1": "19 35 40 144 158 290 328 752 764 777 821 2127", "structure_Å": "F1 0.00 0.00 2.95; Si2 1.05 -1.08 2.34; H3 2.28 -0.94 3.18; F4 0.42 -2.51 2.77; Rh(s) 1.38 -0.88 0.07"}, "run_times": ["a search for a fragment's poses with the learned potential PET-MAD (68 atoms): 533 s on 16 vCPUs (AMD EPYC).", "relaxations with a learned potential, and not DFT (68 atoms): 17 s on one shared H100.", "rev-vdW-DF2 relaxation of a slab, 6 runs (64 to 68 atoms): 27 to 213 s each on 16 vCPUs (AMD EPYC, Intel Xeon).", "rev-vdW-DF2 single point on a slab, with a search for lower electronic states, 3 runs (64 to 68 atoms): 21 to 333 s each on 16 vCPUs (AMD EPYC, Intel Xeon).", "r²SCAN+rVV10 single point on a slab, with a search for lower electronic states, 2 runs (64 to 68 atoms): 103 to 335 s each on 16 vCPUs (AMD EPYC, Intel Xeon).", "optB88-vdW single point on a slab, with a search for lower electronic states, 2 runs (64 to 68 atoms): 43 to 112 s each on 16 vCPUs (AMD EPYC, Intel Xeon).", "RPBE single point on a slab, with a search for lower electronic states, 2 runs (64 to 68 atoms): 26 to 213 s each on 16 vCPUs (AMD EPYC, Intel Xeon).", "rev-vdW-DF2 force constants of an adsorbate by finite differences in the DFT code (68 atoms): 278 s on 16 vCPUs (AMD EPYC)."]}